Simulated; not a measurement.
{"defect": "interstitial K", "place": "0.3 Å into the monoclinic HfO₂ from interface 2, monoclinic HfO₂(001) over amorphous SiO₂", "stack": "monoclinic HfO₂(001) on amorphous SiO₂", "series": ["an interstitial at one place by the interface (at atom O212) in a stack of monoclinic HfO₂(001) on amorphous SiO₂, by its element"], "model": "The clean cell has 267 atoms and is 11.5 × 11.6 Å in the plane. It repeats 13 Å of monoclinic HfO₂ and 14 Å of amorphous SiO₂, with no vacuum. The periodic stack has 13 Å of monoclinic HfO₂(001), at its own lattice, and 14 Å of amorphous SiO₂, with two abrupt interfaces and no hydrogen. The glass was melted and quenched between the crystal's faces, with springs to keep the crystal whole, on the learned potential NEP89, and then annealed on the learned potential PET-MAD, while a restraint kept the layers from polarising along the normal. This one was chosen from 8 that r²SCAN relaxed, by their energies, gaps, built-in fields and odd coordinations. r²SCAN aged it by keeping whichever of 377 local disturbances lowered it, and relaxed its atoms and its period. It is one model of many possible local structures.", "method": "Plane-wave PAW DFT in our DFT code, with waves that fade out about a cutoff of 510 eV and end at 561, the one k-point (¼, ¼, ¼) and 0.01 eV of Gaussian smearing. The meta-GGA r²SCAN and the screened hybrid HSE06 each relaxed all the atoms, at a fixed lattice. The learned potential PET-MAD, which knows no charge, relaxed 72 starts near this site and proposed 22 forms. Rough neutral single points, and then the relaxed states' orbitals, suggested which charges could be stable with the Fermi level between about -0.6 and 6.9 eV on HSE06's scale below. No charge past ±4 was tried, nor past ±2 in a cell that differs from the clean one only by an O atom or an added H. r²SCAN relaxed the likeliest forms, and some that were built by rule, with the charge +1 or 0. In each charge that it held, it also relaxed any new form among the lowest two that another learned potential found from those forms and 32 or more distortions. That search had two rounds, whose starts and forms are counted together, repeats included. The second had more and other distortions, and handed up to twice as many forms to r²SCAN. HSE06 relaxed the lowest of them and further starts, with the charge +1, 0 or −1. Each charge's lowest state was then solved again, in every functional, with a free spin and a search for lower electronic states. A charge counts only if it stays at the defect. Its periodic images are removed by this study's own solution of Komsa and Pasquarello's model, with a Gaussian charge and a fitted dipole between layers of calculated permittivity, lined up at the far atoms. As a check, HSE06 relaxed each state again in a cell of twice the area, without that search. A layer's band edges are calculated apart, in the same functional on a k-mesh, and lined up by the potential at its inner atoms. They are the bulk material's, and lack a thin layer's confinement, though a monolayer's are those of the lone sheet. A crystal's have r²SCAN's shift from spin–orbit coupling, which nothing else has, and a glass's lie in the tails of its bands. No energy has vibrations or temperature.", "known_errors": "Against 10 measured levels of dangling bonds at Si and SiC under SiO₂, HSE06 was 0.58 eV off on average (28% of the gap). That failed our check, as it did no better between like cases than predicting no change. On Si its +1/0 levels were on average 0.31 eV too low (28%), and its 0/−1 levels 0.13 eV too high (12%). On SiC those of a C adatom over a second-layer C, which may not be the measured centre, were 2.01 eV too high (62%). Against 46 measured levels of main-group defects in bulk crystals, placed in the middle of such stacks' channels, HSE06 gave a value for 43, and was 0.13 eV off on average (7% of the gap). That missed our marks, but beat predicting no change between like cases. Against 24 measured levels of transition metals placed likewise, HSE06 was 0.18 eV off on average (13% of the gap). That passed our check. Against 9 measured levels in insulators, which are less surely assigned, HSE06 gave a value for 7, and was 0.54 eV off on average (8% of the insulator's calculated gap), mostly too low. That missed our marks, but beat predicting no change between like cases. Against 36 measured valence offsets at insulators, HSE06 was 0.73 eV off on average (36% of their size), mostly too low. That missed our marks, but beat predicting no change between like cases. HSE06's isotropic hyperfine couplings were a median of 22% from 9 measured ones. That missed our marks, but beat predicting no change between like cases. This stack's HSE06 barrier for holes from monoclinic HfO₂ into amorphous SiO₂, as a mean over its interfaces, is 0.44 eV (43%) under the median of 2 laboratories' measurements. A 4×4 k-mesh moved r²SCAN's formation energies of seven defects by up to 0.03 eV (about 1%) in a stack on Si that is 12 Å wide, and a Si vacancy's by 0.18 eV (about 5%) in one of 11 Å. The search for forms had one round unless the method says two, and it can miss a lower one, above all in a glass. After one round, a harder search put some charge over 0.1 eV lower in r²SCAN in 18 of 70 random defects, by 0.55 eV on average (19% of those formation energies) and up to 1.3. After two, a third round did so in 8 of 50 others, by 0.47 eV on average (23% of those formation energies) and up to 1.0. A state with fewer than two unpaired electrons had our DFT code's light search for lower electronic states, and its standard one lowered none of 180 such states. In 139 defects, VASP's r²SCAN levels on the same structures differed by 0.02 eV on average (0.8% of the first layer's HSE06 gap).", "conventions": "Edges, levels and orbitals count from each functional's own valence edge of monoclinic HfO₂, where that layer comes nearest to the defect. A formation energy has the Fermi level there, and exchanges atoms with bcc K. A solid element has its r²SCAN structure, a dense k-mesh, and no spin unless it's Cr, Mn, Fe, Co or Ni. A hybrid's energy for a metal is a doubtful zero, as the program often warned there of an unstable state, and its search lowered Co and Ni by 0.1 to 0.3 eV an atom. Atoms keep their numbers in the clean stack. The near atoms' places count from the defect's centre, with z across the layers. Each is at its periodic image nearest that, so a bond may cross the cell's edge. An IAO charge is an atom's charge in our DFT code's intrinsic atomic orbitals. A distortion includes any shift of whole layers against each other, which so small a cell can exaggerate.", "band_edges_eV": {"HSE06": {"monoclinic HfO₂": {"valence": 0.0, "conduction": 5.68}, "amorphous SiO₂": {"valence": -0.61, "conduction": 6.86}}, "HISS": {"monoclinic HfO₂": {"valence": 0.0, "conduction": 6.51}, "amorphous SiO₂": {"valence": -0.67, "conduction": 7.87}}, "TASK": {"monoclinic HfO₂": {"valence": 0.0, "conduction": 5.51}, "amorphous SiO₂": {"valence": -0.54, "conduction": 7.95}}, "r²SCAN": {"monoclinic HfO₂": {"valence": 0.0, "conduction": 4.58}, "amorphous SiO₂": {"valence": -0.5, "conduction": 5.86}}, "G₀W₀ from HSE06, in the bulk crystal, on HSE06's scale, with no like correction to the defect's levels": {"known_error": "G₀W₀'s edges aren't shown to be better than the hybrids'. It has no vertex terms or vibrations, its gap of Si is 1.41 eV, or 26% over the 1.12 measured at room temperature, and a start from r²SCAN made seven crystals' gaps 6 to 15% narrower.", "monoclinic HfO₂": {"valence": -0.84, "conduction": 5.76}}}, "lowest held charges as the Fermi level rises through the gap of monoclinic HfO₂": {"HSE06": ["+1", "0", "−1"], "HISS": ["+1", "0", "−1"], "TASK": ["+1", "0", "−1"], "r²SCAN": ["+1"]}, "charge_transition_levels": [{"charges": "+1/0", "eV": {"HSE06": 5.36, "HISS": 6.03, "TASK": 5.07}, "against monoclinic HfO₂": {"in the gap": ["HSE06", "HISS", "TASK"]}, "in_HSE06": {"both_charges_can_be_the_lowest": true, "mass_weighted_distortion_angstrom_root_u": 3.9, "from the edges of monoclinic HfO₂, eV": {"over_valence": 5.36, "under_conduction": 0.32}, "from the edges of amorphous SiO₂, eV": {"over_valence": 5.98, "under_conduction": 1.5}, "at the fixed atoms of charge 0": {"vertical_level_eV": 4.12, "relaxation_energy_eV": 1.24}, "eV in a cell of twice the area": 5.38}}, {"charges": "0/−1", "eV": {"HSE06": 5.42, "HISS": 6.19, "TASK": 5.25}, "against monoclinic HfO₂": {"in the gap": ["HSE06", "HISS", "TASK"]}, "in_HSE06": {"both_charges_can_be_the_lowest": true, "mass_weighted_distortion_angstrom_root_u": 8.0, "note": "The two charges differ in their bonds, so the distortion and any relaxation energy include that rebonding, which may have a barrier.", "from the edges of monoclinic HfO₂, eV": {"over_valence": 5.42, "under_conduction": 0.26}, "from the edges of amorphous SiO₂, eV": {"over_valence": 6.03, "under_conduction": 1.44}, "at the fixed atoms of charge −1": {"vertical_level_eV": 4.16, "relaxation_energy_eV": 1.26}, "eV in a cell of twice the area": 5.46}}], "U = E(q+1) + E(q−1) − 2E(q), in eV, by q": {"0": {"HSE06": 0.06, "HISS": 0.16, "TASK": 0.18}}, "charge_states": [{"charge": "+1", "formation_energy_eV": {"HSE06": -1.07, "HISS": -1.7, "r²SCAN": -0.68}, "in_HSE06": {"net_spin_moment_mu_B": 0, "atoms": [{"atom": "K268", "bonds_angstrom": {"O212": 2.288, "O126": 2.367, "O251": 2.37, "O203": 2.47, "O134": 2.509, "O262": 2.659, "O137": 2.805, "O112": 2.875}, "iao_charge": 0.89}, {"atom": "Hf4", "bonds_angstrom": {"O131": 1.883, "O203": 2.004, "O209": 2.087, "O126": 2.103, "O120": 2.217, "O137": 2.708}, "iao_charge": 1.58, "iao_charge_in_the_clean_stack": 1.6}, {"atom": "O101", "bonds_angstrom": {"Hf14": 2.055, "Hf10": 2.118, "Hf20": 2.124}, "bond_angles_degrees": [109.3, 113.3, 129.2], "iao_charge": -0.78, "iao_charge_in_the_clean_stack": -0.78}, {"atom": "Hf5", "bonds_angstrom": {"O212": 1.974, "O223": 2.03, "O128": 2.035, "O112": 2.051, "O110": 2.071, "O251": 2.312}, "iao_charge": 1.52, "iao_charge_in_the_clean_stack": 1.58}, {"atom": "O239", "bonds_angstrom": {"Si159": 1.639, "Si187": 1.645}, "bond_angles_degrees": [131.6], "iao_charge": -0.9, "iao_charge_in_the_clean_stack": -0.89}, {"atom": "Hf8", "bonds_angstrom": {"O143": 2.004, "O102": 2.063, "O113": 2.084, "O234": 2.118, "O126": 2.134, "O95": 2.202}, "iao_charge": 1.54, "iao_charge_in_the_clean_stack": 1.6}, {"atom": "O212", "bonds_angstrom": {"Si187": 1.617, "Hf5": 1.974, "K268": 2.288}, "bond_angles_degrees": [91.9, 127.4, 136.9], "iao_charge": -0.92, "iao_charge_in_the_clean_stack": -0.87}], "new_bonds_angstrom": {"O112–K268": 2.87, "O126–K268": 2.37, "O134–K268": 2.51, "O137–K268": 2.8, "O203–K268": 2.47, "O212–K268": 2.29, "O251–K268": 2.37, "O262–K268": 2.66}, "broken_bonds_angstrom": {"Hf4–O101": 3.03, "Hf5–O239": 3.27, "Hf8–O212": 3.52}, "largest_move_of_a_host_atom_angstrom": {"within 5 Å": 0.82, "beyond": 0.27}, "included_correction_for_periodic_images_eV": 0.05, "near_atoms_angstrom": {"K268": [-0.02, -0.02, -0.08], "O126": [1.38, 0.87, 1.61], "O212": [-0.43, -2.27, -0.2], "O251": [-2.38, -0.2, -0.25], "O203": [0.89, 1.94, -1.27], "O134": [1.28, -0.4, -2.19], "O262": [-1.05, 0.6, -2.45], "Si188": [0.51, 1.01, -2.5], "O137": [-1.44, 2.4, -0.09], "O112": [-1.71, -0.49, 2.2], "Hf8": [2.47, -0.94, 1.29], "Hf4": [1.18, 2.69, 0.57], "Hf5": [-2.0, -2.12, 0.99], "Si181": [-2.43, 0.02, -1.89], "Hf10": [-2.55, 1.34, 1.3], "O95": [0.89, -1.4, 2.75], "O234": [2.33, -2.19, -0.41], "O101": [-0.97, 1.94, 2.57], "Hf14": [0.02, 0.37, 3.44], "Si187": [-0.08, -3.48, -1.22], "O143": [3.79, -0.01, 0.11], "O131": [3.0, 2.95, 0.21], "O209": [0.23, 4.35, -0.26], "O223": [-3.49, -2.64, -0.28], "O239": [-1.59, -3.8, -1.79], "Si159": [-2.95, -2.87, -1.85], "O128": [-1.49, -4.02, 1.51], "O113": [2.95, -2.77, 2.15], "O102": [3.87, -0.29, 2.66], "O120": [0.69, 4.1, 2.21], "O110": [-3.32, -2.58, 2.51], "Hf20": [-0.84, 3.64, 3.85]}}, "change of HSE06's formation energy in a cell of twice the area, eV": -0.05}, {"charge": "0", "formation_energy_eV": {"HSE06": 4.29, "HISS": 4.33}, "in_HSE06": {"net_spin_moment_mu_B": 1, "atoms": [{"atom": "K268", "bonds_angstrom": {"O212": 2.314, "O126": 2.38, "O251": 2.395, "O203": 2.463, "O134": 2.561, "O262": 2.689, "O137": 2.799, "O112": 2.834, "Hf8": 2.999}, "iao_charge": 0.87}, {"atom": "Hf8", "bonds_angstrom": {"O143": 2.017, "O113": 2.122, "O234": 2.143, "O102": 2.172, "O95": 2.253, "O126": 2.386, "K268": 2.999}, "iao_charge": 1.2, "iao_charge_in_the_clean_stack": 1.6}, {"atom": "Hf4", "bonds_angstrom": {"O131": 1.889, "O203": 2.014, "O126": 2.042, "O209": 2.101, "O120": 2.221, "O137": 2.8}, "iao_charge": 1.56, "iao_charge_in_the_clean_stack": 1.6}, {"atom": "O101", "bonds_angstrom": {"Hf14": 2.072, "Hf10": 2.096, "Hf20": 2.105}, "bond_angles_degrees": [109.4, 114.1, 130.9], "iao_charge": -0.78, "iao_charge_in_the_clean_stack": -0.78}, {"atom": "Hf5", "bonds_angstrom": {"O212": 1.98, "O128": 2.036, "O223": 2.038, "O112": 2.046, "O110": 2.077, "O251": 2.282}, "iao_charge": 1.51, "iao_charge_in_the_clean_stack": 1.58}, {"atom": "O239", "bonds_angstrom": {"Si159": 1.639, "Si187": 1.646}, "bond_angles_degrees": [131.4], "iao_charge": -0.91, "iao_charge_in_the_clean_stack": -0.89}, {"atom": "O212", "bonds_angstrom": {"Si187": 1.615, "Hf5": 1.98, "K268": 2.314}, "bond_angles_degrees": [90.4, 126.6, 139.7], "iao_charge": -0.92, "iao_charge_in_the_clean_stack": -0.87}], "new_bonds_angstrom": {"Hf8–K268": 3.0, "O112–K268": 2.83, "O126–K268": 2.38, "O134–K268": 2.56, "O137–K268": 2.8, "O203–K268": 2.46, "O212–K268": 2.31, "O251–K268": 2.39, "O262–K268": 2.69}, "broken_bonds_angstrom": {"Hf4–O101": 3.1, "Hf5–O239": 3.27, "Hf8–O212": 3.47}, "largest_move_of_a_host_atom_angstrom": {"within 5 Å": 0.83, "beyond": 0.23}, "hirshfeld_spins": {"Hf8": 0.57}, "hyperfine_couplings_MHz": [{"atom": "Hf8", "isotope": "Hf-177", "isotropic": 307.8, "principal_values": [291.5, 310.4, 321.5]}, {"atom": "O102", "isotope": "O-17", "isotropic": -24.0, "principal_values": [-36.4, -18.0, -17.7]}, {"atom": "O113", "isotope": "O-17", "isotropic": -20.1, "principal_values": [-30.7, -14.9, -14.8]}, {"atom": "K268", "isotope": "K-39", "isotropic": 20.8, "principal_values": [18.3, 18.5, 25.5]}], "localised_orbitals": [{"eV": 4.66, "spin": "up", "filling": 1.0, "share_on_the_near_atoms": 0.66, "largest_shares": {"Hf8": 0.5, "K268": 0.08}}], "included_correction_for_periodic_images_eV": 0.0, "near_atoms_angstrom": {"K268": [0.0, 0.0, 0.0], "O212": [-0.41, -2.27, -0.21], "O126": [1.35, 0.96, 1.71], "O251": [-2.37, -0.23, -0.23], "O203": [0.91, 1.92, -1.24], "O134": [1.33, -0.44, -2.15], "O262": [-1.02, 0.55, -2.43], "Si188": [0.54, 0.97, -2.45], "O137": [-1.47, 2.38, -0.1], "O112": [-1.7, -0.5, 2.21], "Hf8": [2.52, -1.06, 1.24], "Hf4": [1.23, 2.68, 0.6], "Si181": [-2.41, 0.01, -1.86], "Hf5": [-1.97, -2.11, 0.99], "Hf10": [-2.56, 1.33, 1.31], "O95": [0.93, -1.4, 2.81], "O101": [-1.02, 1.95, 2.6], "O234": [2.45, -2.35, -0.48], "Hf14": [0.07, 0.39, 3.41], "Si187": [-0.08, -3.49, -1.21], "O143": [3.78, -0.02, 0.06], "O131": [3.06, 2.94, 0.2], "O209": [0.24, 4.33, -0.24], "O223": [-3.47, -2.65, -0.28], "O239": [-1.59, -3.81, -1.78], "Si159": [-2.94, -2.88, -1.85], "O128": [-1.48, -4.02, 1.5], "O113": [2.87, -2.95, 2.14], "O120": [0.67, 4.08, 2.23], "O102": [3.88, -0.18, 2.68], "O110": [-3.32, -2.57, 2.51], "Hf20": [-0.86, 3.63, 3.85]}}, "change of HSE06's formation energy in a cell of twice the area, eV": -0.03}, {"charge": "−1", "formation_energy_eV": {"HSE06": 9.71, "HISS": 10.52}, "in_HSE06": {"net_spin_moment_mu_B": 0, "atoms": [{"atom": "K268", "bonds_angstrom": {"O212": 2.291, "O126": 2.358, "O203": 2.486, "O251": 2.499, "O134": 2.521, "O262": 2.83, "O112": 2.926, "Hf8": 3.03, "O137": 3.041}, "iao_charge": 0.86}, {"atom": "Hf3", "bonds_angstrom": {"O204": 1.965, "O207": 2.031, "O113": 2.068, "O125": 2.11, "O234": 2.203, "O243": 2.307}, "iao_charge": 1.62, "iao_charge_in_the_clean_stack": 1.65}, {"atom": "O107", "bonds_angstrom": {"Hf13": 2.028, "Hf9": 2.035, "Hf19": 2.095}, "bond_angles_degrees": [106.8, 111.8, 141.3], "iao_charge": -0.73, "iao_charge_in_the_clean_stack": -0.78}, {"atom": "Hf4", "bonds_angstrom": {"O131": 1.908, "O126": 1.995, "O203": 2.02, "O209": 2.093, "O120": 2.211, "O137": 2.785}, "iao_charge": 1.56, "iao_charge_in_the_clean_stack": 1.6}, {"atom": "O101", "bonds_angstrom": {"Hf10": 2.059, "Hf20": 2.07, "Hf14": 2.078}, "bond_angles_degrees": [110.0, 114.3, 133.6], "iao_charge": -0.76, "iao_charge_in_the_clean_stack": -0.78}, {"atom": "Hf5", "bonds_angstrom": {"O212": 1.978, "O223": 2.038, "O128": 2.041, "O112": 2.051, "O110": 2.072, "O251": 2.258}, "iao_charge": 1.51, "iao_charge_in_the_clean_stack": 1.58}, {"atom": "O239", "bonds_angstrom": {"Si159": 1.64, "Si187": 1.648}, "bond_angles_degrees": [129.4], "iao_charge": -0.91, "iao_charge_in_the_clean_stack": -0.89}, {"atom": "Hf8", "bonds_angstrom": {"O113": 2.069, "O143": 2.07, "O95": 2.138, "O102": 2.178, "O234": 2.266, "O126": 2.804, "K268": 3.03}, "iao_charge": 1.04, "iao_charge_in_the_clean_stack": 1.6}], "new_bonds_angstrom": {"Hf8–K268": 3.03, "O112–K268": 2.93, "O126–K268": 2.36, "O134–K268": 2.52, "O137–K268": 3.04, "O203–K268": 2.49, "O212–K268": 2.29, "O251–K268": 2.5, "O262–K268": 2.83}, "broken_bonds_angstrom": {"Hf3–O107": 3.24, "Hf4–O101": 3.22, "Hf5–O239": 3.35, "Hf8–O212": 3.67, "Hf12–O113": 3.08}, "largest_move_of_a_host_atom_angstrom": {"within 5 Å": 0.9, "beyond": 0.39}, "localised_orbitals": [{"eV": 4.56, "spin": "both", "filling": 1.0, "share_on_the_near_atoms": 0.44, "largest_shares": {"Hf8": 0.37, "Hf12": 0.26, "O113": 0.07, "O102": 0.07}}], "included_correction_for_periodic_images_eV": 0.02, "near_atoms_angstrom": {"K268": [0.22, -0.15, 0.02], "O251": [-2.27, -0.22, -0.21], "O212": [-0.47, -2.32, -0.25], "O126": [1.21, 1.07, 1.77], "O203": [0.93, 1.88, -1.23], "O134": [1.37, -0.47, -2.21], "Si188": [0.57, 0.94, -2.46], "O262": [-0.98, 0.52, -2.45], "O137": [-1.45, 2.38, -0.09], "O112": [-1.66, -0.5, 2.23], "Si181": [-2.36, 0.0, -1.83], "Hf4": [1.23, 2.68, 0.6], "Hf5": [-1.98, -2.11, 1.0], "Hf10": [-2.53, 1.34, 1.33], "Hf8": [2.63, -1.32, 1.44], "O95": [1.04, -1.35, 2.88], "Hf14": [0.09, 0.43, 3.42], "O234": [2.45, -2.41, -0.53], "O101": [-1.11, 1.96, 2.68], "Si187": [-0.11, -3.53, -1.24], "O143": [3.77, -0.2, 0.12], "O131": [3.1, 2.83, 0.23], "O209": [0.24, 4.32, -0.25], "O223": [-3.47, -2.65, -0.28], "O113": [2.34, -3.32, 1.88], "Si159": [-2.95, -2.89, -1.84], "O128": [-1.48, -4.02, 1.51], "O239": [-1.62, -3.84, -1.84], "O120": [0.6, 4.02, 2.24], "O243": [0.59, -4.66, -0.31], "O102": [3.91, -0.08, 2.69], "O110": [-3.3, -2.55, 2.53], "Hf19": [1.28, -3.26, 3.69], "Hf3": [2.83, -4.45, 0.22], "Hf20": [-0.89, 3.66, 3.85], "O107": [0.82, -5.04, 2.69], "Hf9": [-0.29, 5.77, 1.26], "O204": [4.73, -3.95, 0.27], "O125": [3.08, 5.46, 1.54], "Hf13": [2.16, 5.08, 3.46], "O207": [3.15, -5.74, -1.31]}}, "change of HSE06's formation energy in a cell of twice the area, eV": 0.02}], "charges_tried_and_not_held": {"r²SCAN": {"0": "an electron lay in the stack's own empty states, wholly or in part"}}, "agreement_of_the_functionals": {"formation_energies_of_one_sign": "3 of 3"}, "run_times": ["r²SCAN relaxation in our DFT code (267 atoms): 128 s on 16 vCPUs (AMD EPYC).", "search of the defect's forms with the learned potential PET-MAD, 2 runs (268 atoms): 361 to 391 s each on 16 vCPUs (AMD EPYC, Intel Xeon).", "r²SCAN single point with a search for lower states in our DFT code (267 atoms): 174 s on 32 vCPUs (AMD EPYC).", "r²SCAN rough single points on the proposed forms in our DFT code, 6 runs (268 atoms): 243 to 334 s each on 16 vCPUs (AMD EPYC 9755, Intel Xeon 6975P-C).", "r²SCAN relaxation in our DFT code, 10 runs (267 to 268 atoms): 15 to 38 s each on one H100.", "relaxations with a learned potential, and not DFT, 2 runs (268 atoms): 12 to 21 s each on one shared H100.", "r²SCAN single point with a search for lower states in our DFT code (268 atoms): 19 s on one H100.", "HSE06 relaxation in our DFT code (267 atoms): 445 s on 32 vCPUs (AMD EPYC).", "HSE06 single point with a search for lower states in our DFT code (267 atoms): 61 s on one H200.", "HSE06 relaxation in our DFT code, 7 runs (268 to 535 atoms): 23 to 150 s each on one H100.", "HSE06 single point with a search for lower states in our DFT code, 5 runs (268 atoms): 59 to 96 s each on one H100.", "HISS single point with a search for lower states in our DFT code, 3 runs (268 atoms): 88 to 186 s each on one H100.", "HISS single point with a search for lower states in our DFT code (267 atoms): 89 s on one H200.", "TASK single point with a search for lower states in our DFT code, 3 runs (268 atoms): 20 to 42 s each on one H100.", "TASK single point with a search for lower states in our DFT code (267 atoms): 20 s on one H200."]}